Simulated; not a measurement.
{"step": "AlH3Br* + WBr4* → WHBr4* + AlH2Br*", "face": "W(110)", "about": "Part of a network of reactions for the thermal atomic layer deposition of W on itself. The slab was cut from the crystal at rev-vdW-DF2's lattice (a = 3.172 Å), and is 6.7 Å thick, with its lowest 50% of atoms held. In rev-vdW-DF2's tests of this slab with Cl, CO and an adatom, a finer k-mesh than the energies' moved an energy of adsorption by up to 0.04 eV (2.1%), a wider cell (where the site was the same) by 0.010 eV (0.5%), and more held layers by 0.02 eV (0.8%), where the percentages are of those energies' mean size.", "method": "Plane-wave PAW DFT in our DFT code. rev-vdW-DF2 made the structures and vibrations, from starts that learned potentials proposed, and r²SCAN+rVV10, optB88-vdW and RPBE are single points on those structures. optB88-vdW is close kin to rev-vdW-DF2, so their agreement shows little, and RPBE has no dispersion, so it binds large fragments too weakly. A star marks what is adsorbed. Each fragment is alone in its cell on a clean face, where a film that grows is crowded and rough. Energies are electronic, with no zero-point energy unless they say so. The slab is W64, with its lowest 32 atoms held, in a cell of 1.14 nm² by 25 Å, with a dipole correction. Its k-mesh is 3×3 for structures and 3×3 for energies, which are extrapolated from a Gaussian smearing of 0.2 eV. Each energy had a search for lower electronic states. rev-vdW-DF2's also tested for a magnet, and the other methods have spin only where it found one. Wavenumbers are with the slab held still, so by the reduced mass the stretch of a bond to one of its atoms is too low, by up to about half where that atom is much the lighter. Reactants and products are each at their lowest found, and apart, from runs that aren't among those timed here. Atoms count as bonded within 1.22 times the sum of their covalent radii plus 0.1 Å, and hollows of different stacking aren't told apart.", "search": "The learned potential PET-MAD began 36 scans and 80 guesses with the bonds half made, and refined the lowest, which it also tried at 24 other places. Another learned potential climbed from 32 copies of the lowest tops. DFT tried 1 of the lowest paths, and a lower one may exist. Moves between sites and conformers are taken to be faster than the step. One calculator jumped between all these structures, which is the likely cause of any warning on its trajectory's energy.", "known_errors": ["Against 15 barriers of small molecules on Ru, Rh, Ir and NiAl, derived from measurements (three are those of functionals that match molecular beams, one of them RPBE), the mean absolute error was 0.41 eV (46% of the mean size) in rev-vdW-DF2, 0.50 (55%) in r²SCAN+rVV10, 0.35 (39%) in optB88-vdW and 0.16 (18%) in RPBE. On average rev-vdW-DF2 put the 7 from the gas 0.56 eV (77%) too low, the 5 splittings on the surface 0.29 eV (31%) too low and the 3 recombinations 0.28 eV (22%) too high. In rev-vdW-DF2, 29 differences between them of over 0.2 eV (0.87 on average) were 58% off, and 86% had the right sign. So rev-vdW-DF2 missed our pass mark (0.2 eV and 25%, with differences under 50% off and 85% right in sign). RPBE met it. Trends between faces are barely tested. No measured case had a halogen, a precursor or a large ligand, or was on Mo or a silicide.", "In all 26 whole reactions that were checked against tabulated enthalpies (of metal halides, carbonyls and RuO₄), all four methods put the way from the gaseous precursor to the film too far uphill, by a mean 1.6 to 1.9 eV a molecule (47% to 57% of the mean size). Their spread doesn't show this error, and how it's shared among the steps is unknown.", "A random 162 steps were searched again on PET-MAD alone, about three times as hard and from another seed. In rev-vdW-DF2 its top was over 0.1 eV lower (about 14% of a typical barrier) in 24, and that much higher in 11. Only 10 of the lower ones were converged saddles that lead to the products, and those were at most 0.5 eV lower.", "As a test of the program alone, VASP made r²SCAN+rVV10 single points on the same structures for 1099 steps of smaller fragments without spin. Its barriers differed from our DFT code's by a mean 0.004 eV (0.6% of their mean size), and by at most 0.03."], "outcome": "On the lowest proposed path DFT couldn't converge this step's saddle, so the barrier is only an estimate, which may be too high or too low. The top is no stationary point: DFT relaxed it with its reacting coordinates held where PET-MAD's path was highest, and with springs on any other bond within the adsorbate that was about to part. ", "in_rev-vdW-DF2": {"apart": {"AlH3Br*": "Al to 3 W; H to 1 W (×3)", "WBr4*": "W to 4 W; Br to 1 W (×2); Br to 3 W (×2)", "AlH2Br*": "Al to 3 W; H to 1 W (×2)"}, "at_the_top": {"bonds_to_the_slab_Å": {"Al1–W(s)": [2.68, 2.69, 2.75], "H3–W(s)": [1.83], "H4–W(s)": [1.8], "H5–W(s)": [1.84], "W6–W(s)": [2.55, 2.56, 3.21, 3.37], "Br7–W(s)": [2.69, 2.79, 2.82], "Br8–W(s)": [2.71, 2.79, 2.85], "Br10–W(s)": [2.64]}, "own_bonds_Å": {"Al1–Br2": 2.27, "Al1–H3": 1.84, "Al1–H4": 1.82, "Al1–H5": 1.9, "W6–Br7": 2.79, "W6–Br8": 2.75, "W6–Br9": 2.49, "W6–Br10": 2.56}, "bader_charge_e": -1.41, "bader_charges_e": {"Al1": 2.0, "Br2": -0.74, "W6": 0.86, "Br7": -0.45, "Br8": -0.44, "Br9": -0.47, "Br10": -0.45}, "work_function_eV": {"clean": 5.02, "with_it": 5.35}, "d_band_centre_of_the_bonded_atoms_when_clean_eV": 0.0, "largest_move_of_a_slab_atom_Å": 0.13, "wavenumbers_cm-1": "51i 22 39 41 48 67 73 77 89 101 119 129 131 135 149 157 163 184 214 233 244 390 459 507 792 924 1017 1511 1526 1653", "structure_Å": "Al1 0.00 0.00 2.16; Br2 0.40 0.06 4.39; H3 -1.54 0.98 1.90; H4 1.44 1.06 1.84; H5 -0.77 -1.72 1.93; W6 -2.93 -2.95 2.13; Br7 -1.16 -5.12 2.22; Br8 -4.58 -0.76 2.24; Br9 -2.15 -2.46 4.45; Br10 -4.99 -4.33 2.76; W(s) -0.56 -1.65 0.11; W(s) -1.47 1.01 0.07; W(s) 1.31 0.99 0.05; W(s) -5.10 -4.20 0.13; W(s) -2.37 -4.23 -0.01; W(s) -3.28 -1.57 0.00; W(s) -1.43 -6.83 0.03; W(s) 0.43 -4.25 0.05; W(s) -6.09 -1.56 0.03; W(s) -4.23 1.02 0.03"}}, "notes": ["WHBr4* has no energy, as it relaxed to WHBr* + 3 Br*."], "run_times": ["a search for a fragment's poses with the learned potential PET-MAD (69 atoms): 151 s on 16 vCPUs (Intel Xeon).", "a search for a step's saddles with the learned potential PET-MAD (74 atoms): 1,971 s on 16 vCPUs (AMD EPYC).", "rev-vdW-DF2 search for a saddle and its ends in our DFT code, with the learned potential PET-MAD choosing the steps (74 atoms): 5,113 s on 16 vCPUs (Intel Xeon).", "rev-vdW-DF2 relaxation of a slab in our DFT code (64 atoms): 78 s on 16 vCPUs (Intel Xeon).", "rev-vdW-DF2 single point on a slab in our DFT code, with a search for lower electronic states, 3 runs (64 to 74 atoms): 122 to 359 s each on 16 vCPUs (AMD EPYC, Intel Xeon).", "r²SCAN+rVV10 single point on a slab in our DFT code, with a search for lower electronic states, 2 runs (64 to 74 atoms): 151 to 259 s each on 16 vCPUs (AMD EPYC).", "optB88-vdW single point on a slab in our DFT code, with a search for lower electronic states, 2 runs (64 to 74 atoms): 45 to 112 s each on 16 vCPUs (AMD EPYC, Intel Xeon).", "RPBE single point on a slab in our DFT code, with a search for lower electronic states, 2 runs (64 to 74 atoms): 29 to 82 s each on 16 vCPUs (AMD EPYC).", "searches for saddles and their ends with a learned potential, and not DFT (74 atoms): 22 s on one shared H100.", "rev-vdW-DF2 force constants of an adsorbate by finite differences in our DFT code, 2 runs (74 atoms): 1,086 to 1,105 s each on 16 vCPUs (AMD EPYC, Intel Xeon)."]}